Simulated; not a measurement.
{"formula": "CaMn2O4", "space_group": "Pnma", "property": "effective masses", "method": {"name": "r²SCAN+U without spin–orbit coupling or phonons, as the bare bands' conductivity masses, averaged over each edge's carriers at 300 K", "program": "The DFT code and BoltzTraP2 26.3.1", "known_error": "We have no test on magnets, whose masses depend strongly on the functional and the U."}, "notes": ["A carrier's mass is the harmonic mean over directions.", "The distance to the next band is the least at one k-point, among the states within 0.1 eV of the edge.", "The moments are held in their order, which a real crystal may have lost at 300 K. Another order, even of nearly the same energy, can halve or double a heavy mass.", "Values are capped at 50 mₑ. A heavier mass is only rough, and the interpolation's noise can make it far too light.", "These masses can depend strongly on the U, and with the same U two codes differed by a quarter in one of our tests. Real carriers in such a crystal may hop as small polarons, which are left out.", "The remaining notes are on the crystal's structure and ground state.", "In our tests on oxides, the gap in r²SCAN with a U missed measured ones by 0.5 eV on average, and was about as often too wide as too narrow.", "r²SCAN+U can choose the wrong magnetic order, or give one to a crystal that really has none."], "caution": "Some of these results are doubtful; see the notes after them.", "structure": {"cell": {"a": 9.083, "b": 3.108, "c": 10.573}, "sites": [["Ca", "4c", 0.2431, 0.25, 0.1589], ["Mn", "4c", 0.0639, 0.25, 0.3908], ["Mn", "4c", 0.0784, 0.25, 0.8959], ["O", "4c", 0.0862, 0.25, 0.5692], ["O", "4c", 0.2805, 0.25, 0.838], ["O", "4c", 0.3875, 0.25, 0.5305], ["O", "4c", 0.4843, 0.25, 0.2764]], "relaxed_in": "r²SCAN+U (U = 1.7 eV on Mn)", "starting_structure": "a calculated one from the Materials Project"}, "values": {"electron_mass_mₑ": 1.9, "electron_masses_by_direction_mₑ": {"along a": 1.2, "along b": 1.5, "along c": "over 50"}, "electron_density_of_states_mass_mₑ": 2.8, "effective_density_of_conduction_states_at_300_K_per_cm3": 1.2e+20, "conduction_bottom_at": "Γ", "distance_to_the_next_conduction_band_of_its_spin_eV": 0.32, "hole_mass_mₑ": 2.6, "hole_masses_by_direction_mₑ": {"along b": 0.88, "along a": 34, "along c": "over 50"}, "hole_density_of_states_mass_mₑ": 5.8, "effective_density_of_valence_states_at_300_K_per_cm3": 3.5e+20, "valence_top_at": "Γ", "distance_to_the_next_valence_band_of_its_spin_eV": 0.0}, "ground_state": {"method": "r²SCAN+U", "program": "dft", "energy_above_hull_meV_per_atom": 52, "magnetic_order": "antiferromagnetic"}, "notes_on_the_results": {"notes": ["Electrons, whose edge lies at Γ: 1.16 mₑ along a, 1.48 along b and 170 along c, with a harmonic mean of 1.95. Their density-of-states mass, with all bands and valleys, is 2.77 mₑ. At the edge's own wavevector, the next band of its spin lies 0.52 eV higher. Among the states within 0.1 eV of the edge, that vertical distance falls to about 0.32 eV.", "Holes, whose edge lies at Γ: 0.88 mₑ along b, 33.7 along a and 180 along c, with a harmonic mean of 2.56. Their density-of-states mass, with all bands and valleys, is 5.84 mₑ. At the edge's own wavevector, the next band of its spin lies 0.05 eV lower. Among the states within 0.1 eV of the edge, that vertical distance falls to zero.", "The gap of these bands, 0.28 eV, is well under HSE06's, 1.64, but HSE06 can overstate the gaps of such compounds, so either may be the nearer.", "The real crystal may be a metal, without these band edges.", "The remaining notes are on the crystal's structure and ground state.", "The crystal lies 52 meV per atom above another structure of this formula, a measured one (COD 9012372) in space group Pbcm."]}, "run_times": {"this_property": ["r²SCAN+U single point with band energies, 6 runs (28 atoms, 120 k-points, spin-polarised): from 39 s (bands at 1 k-point) to 5.1 min (bands at 247 k-points) on 16 vCPUs (Intel Xeon), summing to 18 min.", "BoltzTraP2, band interpolation and Boltzmann transport (28 atoms, 12 bands, 388 irreducible k-points): 6 s on 4 vCPUs (AMD EPYC).", "Together these used 4.9 vCPU-hours."]}}